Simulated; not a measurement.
{"formula": "LaIrCl", "space_group": "P-3m1", "property": "band gap", "method": {"name": "HSE06, without phonons or spin–orbit coupling, but for the values that name the coupling", "program": "dft", "known_error": "In our tests HSE06 closed several narrow gaps, of up to 0.3 eV, and an optical one of 0.75 eV. A zero can also be false where the real crystal has a lower symmetry."}, "notes": ["The calculation keeps the crystal's symmetry, so it could miss a gap that needs orbitals or charges to order, or atoms to pair."], "values": {"band_gap_eV": 0.0, "band_gap_with_spin_orbit_eV": 0.0}, "structure": {"cell": {"a": 4.327, "c": 9.9}, "sites": [["La", "2c", 0, 0, 0.1951], ["Ir", "2d", "1/3", "2/3", 0.0061], ["Cl", "2d", "1/3", "2/3", 0.6377]], "relaxed_in": "r²SCAN+rVV10", "starting_structure": "a calculated one from the Alexandria database"}, "ground_state": {"method": "r²SCAN+rVV10", "program": "dft", "energy_above_hull_meV_per_atom": 52, "band_gap_eV": 0.0, "band_gap_with_spin_orbit_eV": 0.0, "magnetic_order": "none"}, "notes_on_the_results": {"notes": ["The valence and conduction bands overlap, by at least 0.40 eV.", "When HSE06 is made self-consistent with spin–orbit coupling, any gap is still under 0.05 eV.", "The remaining notes are on the crystal's structure and ground state.", "The crystal's relaxation began in space group C2/m with 6 atoms in the primitive cell, and ended within 0.03 Å of the higher symmetry of space group P-3m1."]}, "run_times": {"this_property": ["HSE06 single point with band energies (6 atoms, 128 k-points, bands at 2 k-points): 30 s on 16 vCPUs (Intel Xeon).", "HSE06 single point (6 atoms, 128 k-points): 29 s on 16 vCPUs (Intel Xeon).", "HSE06+SOC single point with band energies (6 atoms, 128 k-points, bands at 1 k-point): 5.2 min on 16 vCPUs (Intel Xeon).", "Together these used 98 vCPU-minutes."]}}